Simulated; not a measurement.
{"formula": "Ba2YSbO6", "space_group": "Fm-3m", "property": "point defect", "of": {"defect": "Y on Ba's site"}, "method": {"name": "r²SCAN supercell at one k-point, searched from several starting structures in PBEsol, relaxed in VASP, given its energies by single points in our DFT code, corrected for its size, and set against HSE06's band edges", "program": "VASP 6.6.1 for the supercells' structures, with our DFT code for their energies, our DFT code for the band edges and the permittivity, and pydefect 0.10.1 for the correction", "known_error": "This sort of defect wasn't checked systematically, but donors' levels deeper than 0.1 eV were 0.4 eV from measured ones on average, and anion vacancies' 0.6 eV; formation energies were 0.5 eV off for Schottky and Frenkel pairs, nearly all in halides, and a like calculation of neutral oxygen vacancies was 0.8 eV off. All those tests but the oxygen vacancies' had VASP's energies for the supercells, and not our DFT code's. The cells weren't relaxed again in our DFT code, which would usually change the energies only slightly."}, "notes": ["The remaining notes are on the crystal's structure and ground state.", "The gap in r²SCAN is typically 20 to 30% too narrow, by our tests."], "values": {"host_band_gap_eV": 5.72, "stable_charges": [1, -1, -3], "further_charges_may_be_stable": true, "transition_levels": [{"charges": "+1/-1", "above_valence_band_eV": 4.23, "below_conduction_band_eV": 1.49}, {"charges": "-1/-3", "above_valence_band_eV": 4.52, "below_conduction_band_eV": 1.2}], "formation_energy_with_fermi_level_at_valence_band_top_eV": {"+1": -1.0, "-1": 7.46, "-2": 12.6, "-3": 16.5}, "formation_energy_with_fermi_level_in_mid_gap_eV": 1.86, "growth_for_these_energies": {"favours_the_defect": "most", "chemical_potentials_from_elements_at_0_K_eV": {"Y": -5.67, "Ba": -3.91}, "in_equilibrium_with": ["elemental Sb", "solid Y₃SbO₇ from the Materials Project", "solid Y₂O₃ from the Materials Project"]}, "opposite_growth": {"chemical_potentials_from_elements_at_0_K_eV": {"Y": -9.15, "Ba": -4.5}, "in_equilibrium_with": ["O₂ gas at 1000 K and 1 bar", "solid Ba₄YSbO₈ (structure by analogy)", "solid Ba₅Sb₂O₁₀ (structure by analogy)"], "adds_to_formation_energy_eV": 2.89}}, "structure": {"cell": {"a": 8.434}, "sites": [["Ba", "8c", 0.25, 0.25, 0.25], ["Y", "4a", 0, 0, 0], ["Sb", "4b", 0.5, 0.5, 0.5], ["O", "24e", 0.2639, 0, 0]], "relaxed_in": "r²SCAN", "starting_structure": "a calculated one from the Materials Project"}, "ground_state": {"method": "r²SCAN", "program": "our DFT code", "energy_above_hull_meV_per_atom": 0, "magnetic_order": "none"}, "notes_on_the_results": {"notes": ["Charges from +1 to −3 were calculated, in a supercell of 60 atoms whose images lie 10.3 Å apart. There, at one mean-value k-point, away from Γ, VASP relaxed 16 defect structures with PBEsol, and then, with r²SCAN, the best at each charge that the defect held. A relaxation stops, often at its first step in the second functional, once it is predicted to gain under 4 meV more in the first or 8 meV in the second, and that gain is counted. One that runs out of steps may have up to 50 meV left. The size correction (after Kumagai and Oba) uses a static permittivity of 22.", "Aligned by the mean electrostatic potential, HSE06's valence-band top lies 0.79 eV below r²SCAN's, and its conduction-band bottom 0.27 eV above r²SCAN's, whose gap is 4.67 eV with the supercell's settings. These values leave out spin–orbit coupling, which hardly changes the ground state's gap. Unless it is said below, a deep level stays put while those edges move, so its depth changes by that edge's shift.", "The formation energies and levels are from single points in our DFT code with r²SCAN, at the same k-point, on the structures that VASP relaxed: the perfect cell's and the defect's at charges of +1, 0, −1, −2 and −3, and also as the trapped electron distorts it. The elements' energies are our DFT code's too, as the chemical potentials are. The structures, the spins, the orbitals that decide which states count and the relaxation that follows a capture are VASP's. So are r²SCAN's own gap and band edges above.", "The level (+1/−1) takes more than one electron at once, but there the charge 0 lies 0.05 eV higher with its electron self-trapped (and its self-interaction taken out), so near that a negative U isn't shown. The level (−1/−3) takes more than one electron at once (negative U), and there the charge −2 lies 0.62 eV higher.", "At a charge of +1, it has 6 O at 2.31 to 2.51 Å, where Ba had 12 O at 2.98 Å (of which 6 O are now 3.33 to 3.58 Å away), and lies 0.6 Å off the site. At a charge of −1, it has 7 O at 2.05 to 2.67 Å, where Ba had 12 O at 2.98 Å (of which 5 O are now 3.39 to 3.73 Å away), and lies 0.5 Å off the site, and one O atom has moved 1.4 Å towards the defect's site. At a charge of −3, it has 7 O at 2.08 to 2.56 Å, where Ba had 12 O at 2.98 Å (of which 5 O are now 3.52 to 3.94 Å away), and lies 0.6 Å off the site, and one O atom has moved 1.6 Å towards the defect's site.", "The following capture's numbers are only for information, and aren't settled, since one of its two states is never stable. At a charge of 0 the defect can capture a hole from the valence-band top, which frees 4.28 eV. The atoms then move, by 2.0 amu^½ Å in mass-weighted distance, and give 1.50 eV to phonons, so the emission peaks at 2.78 eV. Of that relaxation, 0.36 eV is the correction for the cell's size, mostly for the ions' polarisation beyond it. The motion and its forces are only those within the cell. By the forces that set off that motion, the phonons' mean energy is 72 meV, and so the Huang–Rhys factor is 21. That makes the band 0.77 eV wide at half its height in the cold, and 0.82 eV at 300 K. The two states' parabolas cross 1.3 eV up, which is the classical barrier to capture without light. Any error in HSE06's gap passes into these energies. This capture is at the level (+1/0), 4.28 eV above the valence-band top and 1.44 eV below the conduction-band bottom. That isn't among the levels above, since the state at a charge of 0 misses being stable by 0.05 eV where it comes nearest. In that state the electron traps itself. 29% of its orbital is on one Sb, with 51% in all on six O nearby. The Sb's 6 bonds to O, of 1.97 to 2.03 Å, lengthen by between 0.08 and 0.17 Å.", "With the Fermi level at the valence-band top, the formation energy is 3.28 eV at a charge of 0. By these runs that charge is never stable.", "O₂ is taken as no richer than at 1000 K and 1 bar, and all else is at 0 K. With the Fermi level less than 1.00 eV above the valence-band top, or less than 0.22 eV below the conduction-band bottom, its energy is below zero, so it would form until it had pushed the Fermi level back.", "By this method, the last two electrons at a charge of −3 leave the spin as it was, and this Y's bonds about as long. So they may be a pair that the perfect crystal would trap too, which wasn't calculated, and that charge may not be the defect's own. This Y has its usual valence at a charge of +1, so at −1 and −3 the last electrons may be trapped on the host's atoms beside it. Places off the site weren't searched at a charge of +1, and so small an ion may lie lower at one. Only the nearest neighbours are listed, so longer bonds may be left out. Where Y has a partly filled d shell, its levels are less sure, since r²SCAN misplaces such a shell. HSE06 often makes so wide a gap too narrow, by a few tenths of an eV or, in the widest, by over 2 eV, so levels may lie further from one edge or both than is given, and one just inside the true gap may be missed. The edges' error also passes into the formation energies of charged states, and of those with a shallow or localised carrier."]}, "run_times": {"this_property": ["Our DFT code, HSE06 single point with band energies (10 atoms, 4×4×4 k-mesh, bands at 1 k-point): 16 s on 16 vCPUs (AMD EPYC).", "Our DFT code, r²SCAN single point with band energies, 2 runs (10 atoms, 5×5×5 k-mesh): 8 s (bands at 4 k-points) and 17 s (bands at 16 k-points) on 4 vCPUs (Intel Xeon).", "Our DFT code, r²SCAN DFPT Γ-point phonons, permittivity and Born charges with their ground state (10 atoms, 4×4×4 k-mesh, further k-points of its own for the field's response): 40 s on 4 vCPUs (AMD EPYC).", "pydefect, finite-size charge corrections, 27 runs: 2 to 3 s each on 4 vCPUs (AMD EPYC), summing to 63 s.", "Our DFT code, r²SCAN single point, 7 runs (60 atoms, 1 k-point): from 6 s to 2.2 min (spin-polarised, charged cell) on 4 vCPUs (Intel Xeon), summing to 7.5 min.", "Its runs, timed or not, include those on the perfect crystal, and any on an element, but not those behind its hull of competing phases."]}}